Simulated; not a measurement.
{"formula": "RbSnBrF2", "space_group": "P2_1/m", "property": "effective masses", "method": {"name": "r²SCAN+rVV10 without spin–orbit coupling or phonons, as the bare bands' conductivity masses, averaged over each edge's carriers at 300 K", "program": "The DFT code and BoltzTraP2 26.3.1", "known_error": "In our tests against HSE06 with spin–orbit coupling, r²SCAN's mean masses were 8% off for the electrons of 12 semiconductors and 13% off for the holes of nine, which were mostly too light."}, "notes": ["A carrier's mass is the harmonic mean over directions.", "The distance to the next band is the least at one k-point, among the states within 0.1 eV of the edge.", "Spin–orbit coupling on its heavy atoms can change the masses markedly.", "Values are capped at 50 mₑ. A heavier mass is only rough, and the interpolation's noise can make it far too light.", "Coordinates of k are in the reciprocal axes of the conventional cell.", "The remaining notes are on the crystal's structure and ground state.", "The gap of a halide in r²SCAN+rVV10 is typically 25 to 35% too narrow, by our tests."], "values": {"electron_mass_mₑ": 1.3, "electron_masses_by_direction_mₑ": {"along a": 0.62, "along b": 1.5, "normal to the ab plane": 41}, "electron_density_of_states_mass_mₑ": 4.2, "effective_density_of_conduction_states_at_300_K_per_cm3": 2.2e+20, "conduction_bottom_at": "near k = (0.5, 0.2, −0.5)", "distance_to_the_next_conduction_band_eV": 0.08, "hole_mass_mₑ": 1.3, "hole_masses_by_direction_mₑ": {"along a": 0.49, "along b": 5.9, "normal to the ab plane": "over 50"}, "hole_density_of_states_mass_mₑ": 5.3, "effective_density_of_valence_states_at_300_K_per_cm3": 3.1e+20, "valence_top_at": "near k = (0.5, 0.41, −0.03)", "distance_to_the_next_valence_band_eV": 0.0}, "structure": {"cell": {"a": 5.849, "b": 6.294, "c": 7.57, "beta": 110.88}, "sites": [["Rb", "2e", 0.1605, 0.25, 0.3675], ["Sn", "2e", 0.3179, 0.25, 0.909], ["Br", "2e", 0.7914, 0.25, 0.8394], ["F", "4f", 0.2303, 0.0278, 0.7028]], "relaxed_in": "r²SCAN+rVV10", "starting_structure": "a calculated one, made by putting other elements into a structure from the Materials Project or the Crystallography Open Database and relaxing it with the learned potential PET-OMat"}, "ground_state": {"method": "r²SCAN+rVV10", "program": "dft", "energy_above_hull_meV_per_atom": 47, "magnetic_order": "none"}, "notes_on_the_results": {"notes": ["Holes, whose edge lies at a point near k = (0.5, 0.41, −0.03): 0.49 mₑ along a, 5.92 along b and 73 normal to the ab plane, with a harmonic mean of 1.34. Their density-of-states mass, with all bands and valleys, is 5.32 mₑ. At the edge's own wavevector, the next band lies 0.04 eV lower. Among the states within 0.1 eV of the edge, that vertical distance falls to zero."]}, "run_times": {"this_property": ["r²SCAN+rVV10 single point with band energies, 6 runs (10 atoms, 36 k-points): from 11 s (bands at 262 k-points) to 23 s (bands at 320 k-points) on 16 vCPUs (Intel Xeon), summing to 99 s.", "r²SCAN+rVV10 single point with band energies (10 atoms, 36 k-points, bands at 2 k-points): 17 s on 4 vCPUs (Intel Xeon).", "BoltzTraP2, band interpolation and Boltzmann transport (10 atoms, 4 bands, 650 irreducible k-points): 28 s on 4 vCPUs (AMD EPYC).", "Together these used 29 vCPU-minutes."]}}